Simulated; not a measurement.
{"formula": "Y6SnP2S3", "space_group": "C2/m", "property": "Bader charges", "method": {"name": "r²SCAN, with Bader's analysis of the density", "program": "our DFT code", "known_error": "In our tests on over 100 crystals, our DFT code's and VASP's mean charges of an element differed by 0.01 e in the median, and by about 0.3 e at most, in perchlorates, where our DFT code's match a calculation with all the electrons."}, "notes": ["Sites are numbered by element in the order of the structure's list, and are given only where an element's atoms differ by 0.05 e or more.", "A Bader charge is not an oxidation state: in a salt it's usually smaller, and in an alloy it also counts how the atoms share the space.", "Our own script averages the atoms' charges, and gives any maximum of the density on a bond between two like atoms of a non-metal or metalloid to those atoms.", "Electrons between the atoms, as in an electride, count as an atom's unless the density has a maximum there.", "The values leave out spin–orbit coupling."], "structure": {"cell": {"a": 17.607, "b": 4.017, "c": 8.116, "beta": 102.94}, "sites": [["Y", "4i", 0.1704, 0, 0.5785], ["Y", "4i", 0.1718, 0, 0.095], ["Y", "4i", 0.4974, 0, 0.7342], ["Sn", "2a", 0, 0, 0], ["P", "4i", 0.3321, 0, 0.6636], ["S", "2c", 0, 0, 0.5], ["S", "4i", 0.3333, 0, 0.1683]], "relaxed_in": "r²SCAN", "starting_structure": "a calculated one from the Alexandria database"}, "values": {"mean_charges_e": {"Y": 1.78, "Sn": -1.86, "P": -2.01, "S": -1.59}, "charges_of_unlike_sites_e": {"Y1": 1.82, "Y2": 1.79, "Y3": 1.72}, "mean_basin_volumes_Å3": {"Y": 15.6, "Sn": 37.3, "P": 30.9, "S": 28.9}}, "ground_state": {"method": "r²SCAN", "program": "our DFT code", "energy_above_hull_meV_per_atom": 51, "magnetic_order": "none"}, "run_times": {"this_property": ["Our DFT code, r²SCAN single point with Bader charges (12 atoms, 288 k-points): 14 s on 16 vCPUs (AMD EPYC)."]}}